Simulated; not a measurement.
{"formula": "Hf4Zn3Ga", "space_group": "Pmmm", "property": "Bader charges", "method": {"name": "r²SCAN, with Bader's analysis of the density", "program": "our DFT code", "known_error": "In our tests on over 100 crystals, our DFT code's and VASP's mean charges of an element differed by 0.01 e in the median, and by about 0.3 e at most, in perchlorates, where our DFT code's match a calculation with all the electrons."}, "notes": ["A Bader charge is not an oxidation state: in a salt it's usually smaller, and in an alloy it also counts how the atoms share the space.", "Our own script averages the atoms' charges, and gives any maximum of the density on a bond between two like atoms of a non-metal or metalloid to those atoms.", "Electrons between the atoms, as in an electride, count as an atom's unless the density has a maximum there.", "The values leave out spin–orbit coupling."], "values": {"mean_charges_e": {"Hf": 1.01, "Zn": -0.95, "Ga": -1.21}, "mean_basin_volumes_Å3": {"Hf": 16.6, "Zn": 18.4, "Ga": 20.7}}, "structure": {"cell": {"a": 3.726, "b": 4.366, "c": 8.741}, "sites": [["Hf", "1a", 0, 0, 0], ["Hf", "1c", 0, 0, 0.5], ["Hf", "2r", 0, 0.5, 0.2506], ["Zn", "1f", 0.5, 0.5, 0], ["Zn", "2s", 0.5, 0, 0.2446], ["Ga", "1h", 0.5, 0.5, 0.5]], "relaxed_in": "r²SCAN", "starting_structure": "a calculated one from the Alexandria database"}, "ground_state": {"method": "r²SCAN", "program": "our DFT code", "energy_above_hull_meV_per_atom": 72, "magnetic_order": "none"}, "run_times": {"this_property": ["Our DFT code, r²SCAN single point with Bader charges (8 atoms, 576 k-points): 64 s on 4 vCPUs (Intel Xeon)."]}}